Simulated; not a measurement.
{"formula": "BaAuZn", "space_group": "Immm", "property": "Bader charges", "method": {"name": "r²SCAN, with Bader's analysis of the density", "program": "our DFT code", "known_error": "In our tests on over 100 crystals, our DFT code's and VASP's mean charges of an element differed by 0.01 e in the median, and by about 0.3 e at most, in perchlorates, where our DFT code's match a calculation with all the electrons."}, "notes": ["A Bader charge is not an oxidation state: in a salt it's usually smaller, and in an alloy it also counts how the atoms share the space.", "Our own script averages the atoms' charges, and gives any maximum of the density on a bond between two like atoms of a non-metal or metalloid to those atoms.", "Electrons between the atoms, as in an electride, count as an atom's unless the density has a maximum there.", "The values leave out spin–orbit coupling."], "values": {"mean_charges_e": {"Ba": 1.27, "Au": -1.07, "Zn": -0.2}, "mean_basin_volumes_Å3": {"Ba": 28.0, "Au": 32.8, "Zn": 23.2}}, "structure": {"cell": {"a": 4.581, "b": 8.203, "c": 8.937}, "sites": [["Ba", "4i", 0, 0, 0.259], ["Au", "4g", 0, 0.3179, 0], ["Zn", "4h", 0, 0.3403, 0.5]], "relaxed_in": "r²SCAN", "starting_structure": "a calculated one from the Alexandria database"}, "ground_state": {"method": "r²SCAN", "program": "our DFT code", "energy_above_hull_meV_per_atom": 21, "magnetic_order": "none"}, "notes_on_the_results": {"notes": ["The remaining notes are on the crystal's structure and ground state.", "Another structure of this formula, one from OQMD in space group P6_3/mmc, lies 20 meV per atom below the crystal."]}, "run_times": {"this_property": ["Our DFT code, r²SCAN single point with Bader charges (6 atoms, 540 k-points): 31 s on 4 vCPUs (Intel Xeon)."]}}